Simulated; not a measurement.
{"formula": "Na2Se", "space_group": "Fm-3m", "property": "point defect", "of": {"defect": "Se vacancy"}, "method": {"name": "HSE06 supercell at one k-point, with the atoms held where r²SCAN+rVV10 left them after a search in PBEsol, and corrected for its size", "program": "VASP 6.6.1, with our DFT code for the band gap and the permittivities, and pydefect 0.10.1 for the correction", "known_error": "Seven anion vacancies' levels were 0.5 eV from measured ones on average."}, "notes": ["Charges from +2 to 0 were calculated, in a supercell of 48 atoms whose images lie 11.7 Å apart. There, at one mean-value k-point, away from Γ, VASP relaxed six defect structures with PBEsol, and then, with r²SCAN+rVV10, the best at each charge that the defect held. A relaxation stops, often at its first step in the second functional, once it is predicted to gain under 4 meV more in the first or 8 meV in the second, and that gain is counted. One that runs out of steps may have up to 50 meV left. The size correction (after Kumagai and Oba) uses a static permittivity of 6.3.", "The remaining notes are on the crystal's structure and ground state.", "The gap in r²SCAN+rVV10 is typically 20 to 30% too narrow, by our tests."], "caution": "Some of these results are doubtful; see the notes after them.", "values": {"host_band_gap_eV": 3.04, "stable_charges": [2, 1, 0], "further_charges_may_be_stable": true, "transition_levels": [{"charges": "+2/+1", "above_valence_band_eV": 1.39, "below_conduction_band_eV": 1.66}, {"charges": "+1/0", "above_valence_band_eV": 2.28, "below_conduction_band_eV": 0.76}]}, "structure": {"cell": {"a": 6.751}, "sites": [["Na", "8c", 0.25, 0.25, 0.25], ["Se", "4a", 0, 0, 0]], "relaxed_in": "r²SCAN+rVV10", "starting_structure": "a measured one from the Crystallography Open Database"}, "ground_state": {"method": "r²SCAN+rVV10", "program": "our DFT code", "energy_above_hull_meV_per_atom": 0, "magnetic_order": "none"}, "notes_on_the_results": {"notes": ["VASP then ran HSE06 on three of the defect's structures and on the perfect cell, with the atoms held. Those are the states that were stable in r²SCAN or might become so, and the hybrid hasn't tested any other charge. The valence-band top is the perfect cell's highest level, moved by r²SCAN's step from its k-point to the true top, and the gap of 3.0 eV is HSE06's by our DFT code.", "As the Fermi level rises through the gap, the defect's charge goes from +2 to +1, then 0. (+2/+1) lies 1.39 eV above the valence-band top and 1.66 eV below the conduction-band bottom. (+1/0) lies 2.28 eV above the valence-band top and 0.76 eV below the conduction-band bottom. No negative state was found to be stable in the gap.", "Counting from the valence-band top, the study from r²SCAN+rVV10's energies, in the same gap, has (+2/+1) at 1.25 eV; (+1/0) at 2.32 eV.", "At a charge of +2, its 8 nearest Na (at first 2.92 Å away) move about 0.45 Å outwards. At a charge of +1, with one unpaired electron, its 8 nearest Na (at first 2.92 Å away) move about 0.2 Å outwards. At a charge of 0, its 8 nearest Na (at first 2.92 Å away) move by under 0.05 Å on average.", "No run was made at a negative charge, since the search stops where PBEsol shows no level of the defect's own for more electrons, so such a state isn't ruled out.", "HSE06 often makes so wide a gap too narrow, by a few tenths of an eV or, in the widest, by over 2 eV, so levels may lie further from one edge or both than is given, and one just inside the true gap may be missed.", "The remaining notes are on the crystal's structure and ground state.", "Learned potentials relaxed some other structures of this formula and put them higher, and DFT didn't calculate them, so one may still be lower."]}, "run_times": {"this_property": ["Our DFT code, r²SCAN single point, 2 runs (3 atoms): 4 s (5×5×5 k-mesh) and 5 s (8×8×8 k-mesh) on 4 vCPUs (AMD EPYC).", "Our DFT code, r²SCAN single point with band energies, 2 runs (3 atoms, 5×5×5 k-mesh): 5 s (bands at 9 k-points) and 6 s (bands at 47 k-points) on 4 vCPUs (AMD EPYC).", "Our DFT code, HSE06 single point with band energies (3 atoms, 5×5×5 k-mesh, bands at 1 k-point): 8 s on 16 vCPUs (AMD EPYC).", "Our DFT code, r²SCAN single point with band energies (3 atoms, 6×6×6 k-mesh, bands at 4 k-points): 6 s on 4 vCPUs (AMD EPYC).", "Our DFT code, r²SCAN DFPT Γ-point phonons, permittivity and Born charges with their ground state (3 atoms, 6×6×6 k-mesh, further k-points of its own for the field's response): 21 s on 4 vCPUs (AMD EPYC).", "pydefect, finite-size charge corrections, 8 runs: 2 s each on 4 vCPUs, summing to 16 s.", "Its runs, timed or not, include those on the perfect crystal, and the semilocal search for the defect's structures."]}}